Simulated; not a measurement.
{"formula": "NaBaYBr6", "space_group": "P-31c", "property": "band gap", "method": {"name": "HSE06, without phonons or spin–orbit coupling, but for the values that name the coupling", "program": "dft"}, "notes": ["HSE06's band edges were sought on its k-mesh, at points where the ground state's bands lie at or near their edges, and where its own levels pointed to a narrower gap. So a place that symmetry doesn't fix is usually taken from those bands, and is only rough.", "The change that spin–orbit coupling makes to the gap is from HSE06 made self-consistent with it.", "Coordinates of k are in the reciprocal axes of the conventional cell."], "structure": {"cell": {"a": 7.355, "c": 13.586}, "sites": [["Na", "2c", "1/3", "2/3", 0.25], ["Ba", "2b", 0, 0, 0], ["Y", "2d", "2/3", "1/3", 0.25], ["Br", "12i", 0.0121, 0.369, 0.6311]], "relaxed_in": "r²SCAN+rVV10", "starting_structure": "a calculated one from the Alexandria database"}, "values": {"band_gap_eV": 5.6, "gap_type": "indirect", "valence_top_at": "near k = (0.17, 0.11, 0)", "conduction_bottom_at": "M", "least_direct_gap_eV": 5.65, "least_direct_gap_at": "M", "band_gap_with_spin_orbit_eV": 5.48, "valence_top_with_spin_orbit_at": "Γ", "least_direct_gap_with_spin_orbit_eV": 5.6}, "ground_state": {"method": "r²SCAN+rVV10", "program": "dft", "energy_above_hull_meV_per_atom": 39, "band_gap_eV": 4.83, "magnetic_order": "none"}, "notes_on_the_results": {"notes": ["At their nearest, the two edges' k-points lie 0.29 Å⁻¹ apart."], "on_the_method": {"known_error": "In our tests on ten ionic halides to which it gave 4 to 6 eV, HSE06 was 1.1 to 2.6 eV narrower than the measured band gap."}}, "run_times": {"this_property": ["HSE06 single point with band energies (18 atoms, 12 k-points, bands at 3 k-points): 55 s on 16 vCPUs (Intel Xeon).", "r²SCAN+SOC single point with band energies (18 atoms, 12 k-points, with a search for the band edges over many further k-points): 24 s on 16 vCPUs (Intel Xeon).", "HSE06+SOC single point with band energies (18 atoms, 12 k-points, bands at 1 k-point): 1.8 min on 32 vCPUs (Intel Xeon).", "r²SCAN single point, 2 runs (18 atoms): 14 s (18 k-points) and 21 s (75 k-points) on 4 vCPUs (Intel Xeon).", "r²SCAN single point with band energies, 2 runs (18 atoms, 18 k-points): 10 s (bands at 19 k-points) and 12 s (bands at 30 k-points) on 16 vCPUs (Intel Xeon).", "Together these used 86 vCPU-minutes."]}}